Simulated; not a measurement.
{"formula": "Sc2WO6", "space_group": "P4_2/mnm", "property": "point defect", "of": {"defect": "Cl on O's site", "site": ["O", "4f", 0.2875, 0.2875, 0]}, "method": {"name": "r²SCAN supercell at one k-point, searched from several starting structures in PBEsol, relaxed in VASP, given its energies by single points in our DFT code, corrected for its size, and set against HSE06's band edges", "program": "VASP 6.6.1 for the supercells' structures, with our DFT code for their energies, our DFT code for the band edges and the permittivity, and pydefect 0.10.1 for the correction", "known_error": "Twenty donors' levels were 0.15 eV from measured ones on average, but the seven deeper than 0.1 eV were 0.4 off and the worst 1.4; formation energies were 0.5 eV off for Schottky and Frenkel pairs, nearly all in halides, and a like calculation of neutral oxygen vacancies was 0.8 eV off. All those tests but the oxygen vacancies' had VASP's energies for the supercells, and not our DFT code's. The cells weren't relaxed again in our DFT code, which would usually change the energies only slightly. A capture's relaxation and emission peak are more sensitive to that."}, "notes": ["Only the nearest neighbours are listed, so longer bonds may be left out. In such a compound of W, HSE06's gap may be too wide as well as too narrow, and the levels' depths err with it. The edges' error also passes into the formation energies of charged states, and of those with a shallow or localised carrier.", "The remaining notes are on the crystal's structure and ground state.", "The gap in r²SCAN is typically 20 to 30% too narrow, by our tests.", "With spin–orbit coupling a gap in r²SCAN is usually too narrow, so it needn't be nearer the real one than the gap without."], "caution": "Some of these results are doubtful; see the notes after them.", "structure": {"cell": {"a": 4.755, "c": 9.333}, "sites": [["Sc", "4e", 0, 0, 0.3336], ["W", "2a", 0, 0, 0], ["O", "4f", 0.2875, 0.2875, 0], ["O", "8j", 0.3102, 0.3102, 0.347]], "relaxed_in": "r²SCAN", "starting_structure": "a calculated one from the Alexandria database"}, "values": {"host_band_gap_eV": 3.93, "stable_charges": [1, 0], "further_charges_may_be_stable": true, "transition_levels": [{"charges": "+1/0", "above_valence_band_eV": 3.22, "below_conduction_band_eV": 0.71, "kind": "electron localised at the defect"}], "formation_energy_with_fermi_level_at_valence_band_top_eV": {"+1": -0.96, "0": 2.26}, "formation_energy_with_fermi_level_in_mid_gap_eV": 1.01, "growth_for_these_energies": {"favours_the_defect": "most", "chemical_potentials_from_elements_at_0_K_eV": {"Cl": -1.56, "O": -2.9}, "in_equilibrium_with": ["solid Sc₆WO₁₂ from Alexandria", "solid W₁₇O₄₇ from the Materials Project", "solid ScOCl (structure by analogy)"]}, "unpaired_electrons": {"+1": 0, "0": 1}, "capture_of_a_carrier": {"charge_before": 0, "captures": "hole", "zero_phonon_line_eV": 3.22, "relaxation_energy_eV": 0.85, "mean_phonon_energy_meV": 92, "huang_rhys_factor": 9.2, "classical_barrier_to_nonradiative_capture_eV": 1.66, "emission_peak_if_radiative_eV": 2.37, "emission_width_at_300_K_eV": 0.67}}, "ground_state": {"method": "r²SCAN", "program": "our DFT code", "energy_above_hull_meV_per_atom": 9, "magnetic_order": "none"}, "notes_on_the_results": {"notes": ["Charges from +1 to −1 were calculated, in a supercell of 72 atoms whose images lie 9.5 Å apart. There, at one mean-value k-point, away from Γ, VASP relaxed eleven defect structures with PBEsol, and then, with r²SCAN, the best at each charge that the defect held. A relaxation stops, often at its first step in the second functional, once it is predicted to gain under 4 meV more in the first or 8 meV in the second, and that gain is counted. One that runs out of steps may have up to 50 meV left. The size correction (after Kumagai and Oba) uses a static permittivity of 34. Of two sites it is on the one that is lowest at a charge of +1, by 0.29 eV in PBEsol. Its other charges were started only there, and on another site its levels may differ.", "Aligned by the mean electrostatic potential, HSE06's valence-band top lies 0.66 eV below r²SCAN's, and its conduction-band bottom 0.45 eV above r²SCAN's, whose gap is 2.81 eV with the supercell's settings. These values leave out spin–orbit coupling, which narrows the ground state's gap by 0.10 eV. Unless it is said below, a deep level stays put while those edges move, so its depth changes by that edge's shift.", "The formation energies and levels are from single points in our DFT code with r²SCAN, at the same k-point, on the structures that VASP relaxed: the perfect cell's and the defect's at a charge of +1, and also as the trapped electron distorts it. The elements' energies are our DFT code's too, as the chemical potentials are. The structures, the spins, the orbitals that decide which states count and the relaxation that follows a capture are VASP's. So are r²SCAN's own gap and band edges above, and the energy by which the perfect crystal traps a carrier, which therefore compares only roughly with the energies here.", "At the level (+1/0) the electron is localised on a single W (one with 6 O neighbours). Its energy is taken from the orbital that it fills, in the distorted cell with that orbital empty, since r²SCAN would spread it out, and moves with the conduction-band bottom from r²SCAN to HSE06. It isn't known whether the defect can turn negative, since no starting structure put a second electron into the first one's distortion.", "At a charge of +1, it has 1 W at 2.37 Å, 2 Sc at 2.40 Å and 5 O at 2.82 to 2.87 Å, where O had 1 W at 1.93 Å, 2 Sc at 2.11 Å and 5 O at 2.72 to 2.86 Å. At a charge of 0 the defect has the localised electron. 66% of its orbital is on one W. The W's 6 bonds to O, of 1.90 to 1.93 Å, lengthen by between 0.00 and 0.09 Å.", "At a charge of 0 the defect can capture a hole from the valence-band top, which frees 3.22 eV. The atoms then move, by 1.1 amu^½ Å in mass-weighted distance, and give 0.85 eV to phonons, so the emission peaks at 2.37 eV. Of that relaxation, 0.30 eV is the correction for the cell's size, mostly for the ions' polarisation beyond it. The motion and its forces are only those within the cell. By the forces that set off that motion, the phonons' mean energy is 92 meV, and so the Huang–Rhys factor is 9.2. That makes the band 0.65 eV wide at half its height in the cold, and 0.67 eV at 300 K. The two states' parabolas cross 1.7 eV up, which is the classical barrier to capture without light. Any error in HSE06's gap passes into these energies. Stiff modes rule the phonons' mean energy, so the Huang–Rhys factor is a lower bound. The hole is taken from its band's edge, though by this method it first traps itself in this crystal, by 0.43 eV, which would lower the zero-phonon line by as much. In our tests in GaN, this method's emission peaks were 0.15 to 0.9 eV too low.", "At a charge of −1 the extra electrons spread widely from each of the search's usual starting structures that settled in PBEsol, whose conduction band lies too low. So four distorted starting structures were relaxed again at a k-point where that band lies 0.13 eV higher. None gave a settled structure with those electrons localised in the gap. A DX centre isn't ruled out.", "By this method an electron also traps itself in the perfect crystal, by 0.53 eV, so no more than the rest of its depth binds it to the defect.", "Cl₂ and O₂ are taken as no richer than at 1000 K and 1 bar, and all else is at 0 K. With the Fermi level less than 0.96 eV above the valence-band top its energy is below zero, so it would form until it had pushed the Fermi level back. The supercell's shape and volume were held, and the strain around this Cl reaches its images, so the formation energies may be too high or too low.", "The remaining notes are on the crystal's structure and ground state.", "The crystal lies 9 meV per atom above another structure of this formula, one built by analogy with a form of Sc₂TeO₆, in space group P321."]}, "run_times": {"this_property": ["Our DFT code, r²SCAN single point, 4 runs: from 6 s (18 atoms, 75 k-points) to 56 s (72 atoms, 1 k-point, charged cell) on 4 vCPUs, summing to 2.4 min.", "Our DFT code, HSE06 single point with band energies (18 atoms, 75 k-points, bands at 3 k-points): 92 s on 16 vCPUs (AMD EPYC).", "Our DFT code, r²SCAN single point with band energies (18 atoms, 108 k-points, bands at 4 k-points): 9 s on 4 vCPUs (AMD EPYC).", "Our DFT code, r²SCAN DFPT Γ-point phonons, permittivity and Born charges with their ground state (18 atoms, 64 k-points, further k-points of its own for the field's response): 36 s on 16 vCPUs (AMD EPYC).", "pydefect, finite-size charge corrections, 15 runs: 2 to 5 s each on 4 vCPUs (AMD EPYC), summing to 47 s.", "Our DFT code, r²SCAN single point with band energies (18 atoms, 108 k-points, bands at 14 k-points): 34 s on 4 vCPUs (Intel Xeon).", "Its runs, timed or not, include those on the perfect crystal, and any on an element, but not those behind its hull of competing phases."]}}